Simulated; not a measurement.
{"formula": "Ta2Ni3S8", "space_group": "Pbam", "property": "point defect", "of": {"defect": "interstitial Ni"}, "method": {"name": "HSE06 supercell at one k-point, with the atoms held where r²SCAN left them after a search in PBEsol, and corrected for its size", "program": "VASP 6.6.1, with our DFT code for the band gap and the permittivities, and pydefect 0.10.1 for the correction"}, "notes": ["Charges from +4 to −2 were calculated, in a supercell of 78 atoms whose images lie 10.0 Å apart. There, at one mean-value k-point, away from Γ, VASP relaxed 30 defect structures with PBEsol, and then, with r²SCAN, the best at each charge that the defect held. A relaxation stops, often at its first step in the second functional, once it is predicted to gain under 4 meV more in the first or 8 meV in the second, and that gain is counted. One that runs out of steps may have up to 50 meV left. The size correction (after Kumagai and Oba) uses a static permittivity of 12.1 to 17.7 by axis.", "Only its likeliest places were calculated, so a lower one may have been missed."], "caution": "Some of these results are doubtful; see the notes after them.", "structure": {"cell": {"a": 10.36, "b": 14.264, "c": 3.327}, "sites": [["Ni", "2a", 0, 0, 0], ["Ni", "4g", 0.1484, 0.2681, 0], ["Ta", "4h", 0.1888, 0.8742, 0.5], ["S", "4g", 0.015, 0.8455, 0], ["S", "4g", 0.2122, -0.0002, 0], ["S", "4h", 0.0788, 0.3604, 0.5], ["S", "4h", 0.2321, 0.7086, 0.5]], "relaxed_in": "r²SCAN", "starting_structure": "a measured one from the Crystallography Open Database"}, "values": {"stable_charges": null, "transition_levels": null}, "ground_state": {"method": "r²SCAN", "program": "our DFT code", "energy_above_hull_meV_per_atom": 0, "magnetic_order": "none"}, "notes_on_the_results": {"notes": ["VASP then ran HSE06 on four of the defect's structures and on the perfect cell, with the atoms held. Those are the states that were stable in r²SCAN or might become so, with any other spin that lay lowest in PBEsol but that neither of the two could hold, and the hybrid hasn't tested any other charge. The valence-band top is the perfect cell's highest level, moved by r²SCAN's step from its k-point to the true top, and the gap of 1.1 eV is HSE06's by our DFT code. These values leave out spin–orbit coupling, which hardly changes the ground state's gap.", "Its levels in HSE06 aren't settled, since not every run finished soundly.", "Counting from the valence-band top, the study from r²SCAN's energies, in the same gap, has (+2/+1) at 0.35 eV; (+1/0) at 0.87 eV. Not all of that study's levels are settled.", "These further numbers aren't settled. By HSE06's own states, at +2, +1 and 0, (+2/+1) lies 0.29 eV above the valence-band top.", "The remaining notes are on the crystal's structure and ground state.", "At its size, the gap in r²SCAN is typically 20 to 40% too narrow, by our tests, and can be under half the real one."], "on_the_method": {"known_error": "This sort of defect wasn't checked systematically, but donors' levels deeper than 0.1 eV were 0.3 eV from measured ones on average, and anion vacancies' 0.5 eV."}}, "run_times": {"this_property": ["Our DFT code, HSE06 single point with band energies (26 atoms, 32 k-points, bands at 6 k-points): 5.5 min on 32 vCPUs (AMD EPYC).", "Our DFT code, HSE06 single point (26 atoms, 32 k-points): 3.2 min on 32 vCPUs (AMD EPYC).", "Our DFT code, r²SCAN single point with band energies (26 atoms, 40 k-points, bands at 4 k-points): 34 s on 4 vCPUs (AMD EPYC).", "Our DFT code, r²SCAN DFPT Γ-point phonons, permittivity and Born charges with their ground state (26 atoms, 60 k-points, 144-point k-mesh for the density and further k-points of its own for the field's response): 17 s on one H100 GPU.", "pydefect, finite-size charge corrections, 33 runs: 2 to 4 s each on 4 vCPUs (AMD EPYC), summing to 94 s.", "Its runs, timed or not, include those on the perfect crystal, and the semilocal search for the defect's structures."]}}